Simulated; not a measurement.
{"step": "TiHCpCl2* + H* → TiCpCl2* + H2*", "abbreviations": {"Cp": "cyclopentadienyl, C5H5"}, "face": "Al₃Ti(110)", "about": "Part of a network of reactions for the thermal atomic layer deposition of Al3Ti on itself. The slab was cut from the crystal at rev-vdW-DF2's lattice (a = 3.833, c = 8.610 Å), and is 8.1 Å thick, with its lowest 57% of atoms held and Al outermost. In rev-vdW-DF2 it had the lowest surface energy of 23 endings of 9 low-index faces that aren't polar, each in its smallest cell, at chemical potentials midway between those of the film's equilibria with its two neighbouring solids. In rev-vdW-DF2's tests of this slab with Cl, CO and an adatom, a finer k-mesh than the energies' moved an energy of adsorption by up to 0.03 eV (1.9%), a wider cell (where the site was the same) by 0.007 eV (0.5%), and more held layers by 0.07 eV (4.5%), where the percentages are of those energies' mean size.", "method": "Plane-wave PAW DFT in our DFT code. rev-vdW-DF2 made the structures and vibrations, from starts that learned potentials proposed, and r²SCAN+rVV10, optB88-vdW and RPBE are single points on those structures. optB88-vdW is close kin to rev-vdW-DF2, so their agreement shows little, and RPBE has no dispersion, so it binds large fragments too weakly. A star marks what is adsorbed. Each fragment is alone in its cell on a clean face, where a film that grows is crowded and rough. Energies are electronic, with no zero-point energy unless they say so. The slab is Al66Ti18, with its lowest 48 atoms held, in a cell of 1.40 nm² by 25 Å, with a dipole correction. Its k-mesh is 2×2 shifted for structures and 3×3 shifted for energies, which are extrapolated from a Gaussian smearing of 0.2 eV. Each energy had a search for lower electronic states. rev-vdW-DF2's also tested for a magnet, and the other methods have spin only where it found one. Wavenumbers are with the slab held still, so by the reduced mass the stretch of a bond to one of its atoms is too low, by up to about half where that atom is much the lighter. Reactants and products are each at their lowest found, and apart, from runs that aren't among those timed here. For a metal complex that any cycle doses, a whole silane, H2, O2, O3 and N2O, that is only among the forms in which it lands from the gas. Atoms count as bonded within 1.22 times the sum of their covalent radii plus 0.1 Å, and hollows of different stacking aren't told apart.", "search": "The learned potential PET-MAD began 18 scans and 40 guesses with the bonds half made, and refined the lowest, which it also tried at 24 other places. Another learned potential climbed from 32 copies of the lowest tops. DFT tried 1 of the lowest paths, and a lower one may exist. Moves between sites and conformers are taken to be faster than the step. One calculator jumped between all these structures, which is the likely cause of any warning on its trajectory's energy.", "known_errors": ["Against 15 barriers of small molecules on Ru, Rh, Ir and NiAl, derived from measurements (three are those of functionals that match molecular beams, one of them RPBE), the mean absolute error was 0.41 eV (46% of the mean size) in rev-vdW-DF2, 0.50 (55%) in r²SCAN+rVV10, 0.35 (39%) in optB88-vdW and 0.16 (18%) in RPBE. On average rev-vdW-DF2 put the 7 from the gas 0.56 eV (77%) too low, the 5 splittings on the surface 0.29 eV (31%) too low and the 3 recombinations 0.28 eV (22%) too high. In rev-vdW-DF2, 29 differences between them of over 0.2 eV (0.87 on average) were 58% off, and 86% had the right sign. So rev-vdW-DF2 missed our pass mark (0.2 eV and 25%, with differences under 50% off and 85% right in sign). RPBE met it. Trends between faces are barely tested. No measured case had a halogen, a precursor or a large ligand, or was on Mo or a silicide.", "In all 26 whole reactions that were checked against tabulated enthalpies (of metal halides, carbonyls and RuO₄), all four methods put the way from the gaseous precursor to the film too far uphill, by a mean 1.6 to 1.9 eV a molecule (47% to 57% of the mean size). Their spread doesn't show this error, and how it's shared among the steps is unknown.", "A random 162 steps were searched again on PET-MAD alone, about three times as hard and from another seed. In rev-vdW-DF2 its top was over 0.1 eV lower (about 14% of a typical barrier) in 24, and that much higher in 11. Only 10 of the lower ones were converged saddles that lead to the products, and those were at most 0.5 eV lower.", "As a test of the program alone, VASP made r²SCAN+rVV10 single points on the same structures for 1099 steps of smaller fragments without spin. Its barriers differed from our DFT code's by a mean 0.004 eV (0.6% of their mean size), and by at most 0.03."], "outcome": "On the lowest proposed path DFT found no saddle, and its products relaxed straight back to the reactants. The path may rise further, so the barrier is a lower bound for it. The top is no stationary point: DFT relaxed it with its reacting coordinates held where PET-MAD's path was highest, and with springs on any other bond within the adsorbate that was about to part.", "top_above_the_reactants_eV": {"rev-vdW-DF2": 0.79, "r²SCAN+rVV10": 0.78, "optB88-vdW": 0.83, "RPBE": 0.73, "range": "0.10 eV, 13% of their mean size (0.05 eV without RPBE)"}, "reaction_energy_eV": {"rev-vdW-DF2": 0.37, "r²SCAN+rVV10": 0.41, "optB88-vdW": 0.32, "RPBE": 0.07, "range": "0.34 eV, 116% of their mean size (0.09 eV without RPBE)", "signs": "agree"}, "rates": {"about": "By transition-state theory, at kT/h over the highest in free energy of the top and the two sides, with no tunnelling, diffusion or count of equivalent paths. Where two fragments meet, a constant is per site, and is to be multiplied by both coverages. The adsorbate's atoms vibrate harmonically on a rigid slab, with imaginary modes and those under 50 cm⁻¹ raised to that, which understates the entropy of what is loosely bound.", "°C": [200, 300, 400], "forward": {"rev-vdW-DF2_zero_point_change_to_the_top_eV": -0.05, "rev-vdW-DF2_prefactor_over_the_top_at_300_°C_per_s": "2.4e+12", "log10_rate_constant_per_s": {"rev-vdW-DF2": [4.5, 5.9, 6.9], "r²SCAN+rVV10": [4.6, 6.0, 7.0], "optB88-vdW": [4.0, 5.5, 6.6], "RPBE": [5.1, 6.4, 7.3], "range": [1.1, 0.9, 0.7], "range_without_RPBE": [0.6, 0.5, 0.4]}}, "backward": {"rev-vdW-DF2_zero_point_change_to_the_top_eV": 0.01, "rev-vdW-DF2_prefactor_over_the_top_at_300_°C_per_s": "1.8e+09", "log10_rate_constant_per_s": {"rev-vdW-DF2": [4.9, 5.5, 5.9], "r²SCAN+rVV10": [5.5, 6.0, 6.3], "optB88-vdW": [4.0, 4.7, 5.3], "RPBE": [2.3, 3.3, 4.1], "range": [3.2, 2.7, 2.2], "range_without_RPBE": [1.5, 1.3, 1.0]}}}, "in_rev-vdW-DF2": {"apart": {"TiHCpCl2*": "Ti to 4 Al and 1 Ti; Cl to 1 Al (×2); H to 1 Ti", "H*": "H to 2 Al and 1 Ti", "TiCpCl2*": "Ti to 4 Al and 1 Ti; Cl to 1 Al (×2)", "H2*": "no bond to the slab"}, "along_the_path": {"before": {"eV_against_the_top_on_the_structures_mesh": -0.44, "parting_Ti1–H14_Å": 1.85, "forming_H14–H15_Å": 2.09, "bonded": "Ti to 4 Al; C to 1 Al; Cl to 1 Al (×2); H to 1 Ti; H to 2 Al and 1 Ti"}, "top": {"eV_against_the_top_on_the_structures_mesh": 0.0, "parting_Ti1–H14_Å": 2.43, "forming_H14–H15_Å": 0.99, "bonded": "Ti to 4 Al; Cl to 1 Al (×2); H to 1 Ti (×2)"}}, "at_the_top": {"bonds_to_the_slab_Å": {"Ti1–Al(s)": [2.85, 2.9, 3.09, 3.11], "Cl12–Al(s)": [2.32], "Cl13–Al(s)": [2.29], "H14–Ti(s)": [1.88], "H15–Ti(s)": [1.85]}, "own_bonds_Å": {"Ti1–C2": 2.36, "Ti1–C4": 2.42, "C2–C4": 1.42, "Ti1–C6": 2.43, "C4–C6": 1.41, "Ti1–C8": 2.37, "C6–C8": 1.44, "Ti1–C10": 2.32, "C2–C10": 1.42, "C8–C10": 1.43, "Ti1–Cl12": 2.56, "Ti1–Cl13": 2.59}, "bader_charge_e": -1.36, "bader_charges_e": {"Ti1": 1.33, "C2": -0.12, "C4": -0.1, "C6": -0.16, "C8": -0.25, "C10": -0.15, "Cl12": -0.8, "Cl13": -0.8}, "work_function_eV": {"clean": 4.3, "with_it": 4.04}, "d_band_centre_of_the_bonded_atoms_when_clean_eV": 1.23, "moment_of_the_cell_μB": 0.67, "largest_move_of_a_slab_atom_Å": 0.17, "wavenumbers_cm-1": "44i 58 75 80 95 113 140 163 170 197 232 254 273 308 322 343 448 579 587 609 777 796 800 808 822 824 875 903 985 997 1041 1059 1111 1237 1345 1357 1394 1412 1421 1515 3052 3114 3134 3146 3160", "structure_Å": "Ti1 0.00 0.00 1.70; C2 0.40 -0.24 4.01; H3 0.55 0.66 4.60; C4 -0.84 -0.89 3.79; H5 -1.81 -0.57 4.17; C6 -0.63 -1.99 2.93; H7 -1.37 -2.73 2.64; C8 0.77 -2.04 2.62; H9 1.28 -2.89 2.18; C10 1.40 -0.95 3.29; H11 2.46 -0.71 3.27; Cl12 -1.91 1.60 2.30; Cl13 1.30 2.16 2.28; H14 2.23 -0.08 0.74; H15 2.88 0.66 0.59; Al(s) -0.37 0.26 -1.17; Al(s) 0.96 -2.03 -0.05; Al(s) 0.93 2.47 0.05; Al(s) -1.71 -1.93 0.00; Al(s) -1.75 2.35 0.11; Ti(s) 2.36 0.17 -1.12"}}, "doubts": ["Some of these results are doubtful; see the notes after them."], "notes_on_the_results": {"doubts": ["TiHCpCl2* has a moment in r²SCAN+rVV10 that differs from rev-vdW-DF2's by over 2 μB, so that energy may include the slab's own magnetism.", "TiCpCl2* has a moment in r²SCAN+rVV10 that differs from rev-vdW-DF2's by over 2 μB, so that energy may include the slab's own magnetism."]}, "run_times": ["a search for a fragment's poses with the learned potential PET-MAD (98 atoms): 1,444 s on 16 vCPUs (Intel Xeon).", "a search for a step's saddles with the learned potential PET-MAD (99 atoms): 1,290 s on 16 vCPUs (AMD EPYC).", "rev-vdW-DF2 search for a saddle and its ends in our DFT code, with the learned potential PET-MAD choosing the steps, 2 runs (99 atoms): 1,120 to 1,174 s each on 16 vCPUs (AMD EPYC).", "rev-vdW-DF2 relaxation of a slab in our DFT code (84 atoms): 22 s on 16 vCPUs (AMD EPYC).", "rev-vdW-DF2 single point on a slab in our DFT code, with a search for lower electronic states, 3 runs (84 to 99 atoms): 16 to 228 s each on 16 vCPUs (AMD EPYC).", "r²SCAN+rVV10 single point on a slab in our DFT code, with a search for lower electronic states, 2 runs (84 to 99 atoms): 87 to 1,272 s each on 16 vCPUs (AMD EPYC).", "optB88-vdW single point on a slab in our DFT code, with a search for lower electronic states, 2 runs (84 to 99 atoms): 23 to 142 s each on 16 vCPUs (AMD EPYC).", "RPBE single point on a slab in our DFT code, with a search for lower electronic states, 2 runs (84 to 99 atoms): 21 to 133 s each on 16 vCPUs (AMD EPYC).", "searches for saddles and their ends with a learned potential, and not DFT (99 atoms): 23 s on one shared H100.", "rev-vdW-DF2 force constants of an adsorbate by finite differences in our DFT code, 3 runs (99 atoms): 524 to 1,178 s each on 16 vCPUs (AMD EPYC, Intel Xeon)."]}